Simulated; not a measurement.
{"formula": "CeCo2As2", "space_group": "I4/mmm", "property": "magnetic moments under pressure", "method": {"name": "r²SCAN, from cells of slightly less and more volume with the shape and atoms relaxed, at 0 K", "program": "dft", "known_error": "In our tests of r²SCAN on three strongly magnetic metals, the net moment's fall with pressure was within 12% of the measured one in two of them, but three times too small in YFe₂, and in 29 crystals whose d ln m/d ln V was 1 or more, another meta-GGA found no magnetic order in half, and typically differed by a factor of two in the rest."}, "notes": ["The remaining notes are on the crystal's structure and ground state.", "A real form can lie above another if it is made at high pressure or temperature. DFT can also misrank two forms, as r²SCAN puts rutile above anatase, and hcp Co above bcc.", "r²SCAN leaves the 4f electron of trivalent Ce at the Fermi level, which can make an insulator a metal. A partly filled 4f shell has several states in r²SCAN, and a calculation can end in one that is up to 0.1 eV per atom above the lowest. r²SCAN puts the magnetic metals Cr, Fe and Co too low in energy beside many of their compounds, so one that has been made can seem unstable, most of all where that element is among its competing phases.", "r²SCAN can give a metal moments that are too large, or that the real one lacks, and can choose the wrong order."], "caution": "Some of these results are doubtful; see the notes after them.", "structure": {"cell": {"a": 4.065, "c": 10.032}, "sites": [["Ce", "2a", 0, 0, 0], ["Co", "4d", 0, 0.5, 0.25], ["As", "4e", 0, 0, 0.3641]], "relaxed_in": "r²SCAN", "starting_structure": "a calculated one from the Materials Project"}, "values": {"log_moment_slope_with_log_volume": 0.87, "hydrostatic_bulk_modulus_GPa": 103}, "ground_state": {"method": "r²SCAN", "program": "dft", "energy_above_hull_meV_per_atom": 41, "magnetic_order": "ferrimagnetic", "kind_of_order_is_decided_in_this_method": false}, "notes_on_the_results": {"notes": ["With 2% less and more volume (steps of 0.02 in ln V), and the shape and atoms relaxed, in the same magnetic order, the pressure changes by +2.17 and −1.95 GPa, which is a bulk modulus of 103 GPa. Each 1% of volume changes a by 0.20% and c by 0.60%.", "The integral of the spin density's size, which is 0.74 μB per atom, changes by −1.84% when squeezed and by +1.65% when stretched, so d ln m/d ln V is 0.87. The net moment changes by −0.001 and −0.005 μB per formula unit.", "Its elastic constants didn't settle whether the structure is mechanically stable, and these results are for it with its symmetry kept.", "The remaining notes are on the crystal's structure and ground state.", "Another structure of this formula, one built by analogy with a form of ThCo₂As₂, in space group P4/nmm, lies 18 meV per atom below the crystal.", "The magnetic order is undecided, since the lowest states are too close to rank with confidence."]}, "run_times": {"this_property": ["r²SCAN relaxation in a fixed cell, 7 runs (5 atoms, 1,125 k-points, spin-polarised): from 32 s to 64 s (both of those: 2 steps) on 16 vCPUs (AMD EPYC), summing to 5.6 min."]}}